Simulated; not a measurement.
{"material": "amorphous SiO₂/largely crystalline HfO₂ with an oxide layer of 75% In and 25% La", "family": "dipole layers between amorphous silica and largely crystalline hafnia", "design": {"dopant": "La", "codopant": "In", "share": 75}, "added_cations_1e14_per_cm2": {"In": 5.44, "La": 1.81}, "method": "Learned potentials made this structure. NEP89 quenched the two films, and PET-MAD relaxed them, and then, with every mass set to 25 u, melted the middle of the stack at 5000 K, held it at 3200 K for 4.5 ps, cooled it to 1400 K in 9 ps and then to 100 K, and relaxed it. r²SCAN at 500 eV (PAW, Γ point, dipole correction) then relaxed it for up to 12 steps, towards 0.12 eV/Å. Atoms tagged 0 stayed where the potentials put them, and those tagged 2 moved as one body. The undoped stacks' and crystalline oxides' values were calculated beforehand in the DFT code, with the same PAW files. A threshold shift is the vacuum step of a blank, which is the same stack with a layer of HfO₂, less this stack's.", "check_against_measurements": "This method missed its check: for six elements, differences between mean shifts were 0.32 V off, where 0.25 was allowed and predicting no change gives 0.44. That supports a large change's direction, and not its size. The other quantities are unchecked. No measured shift was compared for In.", "limits": "There is no silicon channel, gate metal or fixed charge, and the layer was put at the interface by hand. The potentials have no explicit long-range electrostatics. PET-MAD's energies favour large dipoles more than r²SCAN's do, so it probably exaggerates differences between layers. The slab's free faces can set its gap. The melt's height is fixed by an assumed volume for each oxide, which the added thickness mostly repeats.", "note": "This is one small glass. Its step scatters from glass to glass by 0.6 to 1.2 V, depending on the layer, so only the mean of many is a prediction. A state's shares are as the DFT code divides it among the atoms, and another division would give other shares.", "zero_of_the_shifts": "The blank only adds HfO₂ to HfO₂, which should shift nothing, yet its vacuum step lies 0.26 ± 0.05 V from that of the stack with no layer, for an unknown cause. So the zero of these shifts is unsure by about that much, and those from the blank were mostly more negative than the measured ones. This layer's mean shift is negative from the blank and positive from the stack with no layer, so the calculation doesn't show which way it moves a threshold.", "threshold_shift_of_all_cells_V": {"mean": -0.252, "standard_error": 0.069, "cells": 127, "mean_from_the_stack_with_no_layer": 0.016}, "r2SCAN": {"vacuum_step_hafnia_less_silica_eV": 1.384, "slab_gap_eV": 1.8, "highest_filled_state_shares": {"Si": 0.0, "O": 0.96, "Hf": 0.04, "La": 0.0, "In": 0.0}, "lowest_empty_state_shares": {"Si": 0.19, "O": 0.56, "Hf": 0.01, "La": 0.01, "In": 0.24}, "threshold_shift_V": -3.162, "largest_force_left_eV_per_angstrom": 0.112, "dopants": {"In": {"effective_coordination_number": 4.63, "oxygen_bond_angstrom": 2.11, "share_of_its_oxygens_on_Si": 0.36, "share_of_its_oxygens_on_Hf": 0.55}, "La": {"effective_coordination_number": 4.79, "oxygen_bond_angstrom": 2.444, "share_of_its_oxygens_on_Si": 0.3, "share_of_its_oxygens_on_Hf": 0.5}}, "Si_O_Si_bridges": 42, "oxygens_on_one_Si": 11, "O_O_bonds": 0}, "structure_from_the_learned_potentials": {"cell_angstrom": [10.5, 10.5, 29.0], "elements": "Si O O Si O O O O O O O O O O Si O O O O Si O Si O Si O O O Si O O Si O Si Si O O O O O Si O O Si Si Si Si Si O O O O O O Si Si O O O Si Si Si Si O O O O O O Si Si O O O O O Hf O O Hf Hf O O O Hf Hf O Hf O Hf O O Hf O O O O O O O O O O Hf Hf O Hf O Hf Hf Hf O O Hf O O O O O O O O Hf O O O O O O Hf O O Hf O Hf Hf O Hf O Hf Hf Hf O O O La O O In In O In O O La In O O In O O O O In O", "tags": "01100000110010110111111101010010011001101110101111100110110000110000011012222112121222122211122222122121112111112111221112112121122211112221212211111111111111111111", "positions_angstrom": [[5.218, 5.362, 7.965], [0.973, 5.76, 11.945], [8.056, 3.841, 9.222], [4.324, 3.213, 6.076], [1.137, 1.319, 5.892], [6.629, 0.207, 6.094], [0.399, 10.289, 8.046], [4.559, 6.758, 7.406], [3.451, 5.33, 11.336], [1.73, 3.387, 13.894], [2.836, 3.386, 5.434], [2.194, 7.564, 6.622], [1.064, 8.825, 9.97], [7.838, 1.337, 8.211], [1.332, 2.928, 9.282], [9.461, 6.072, 10.046], [4.456, 1.588, 6.204], [9.052, 9.132, 9.796], [5.711, 6.633, 11.83], [8.777, 1.509, 12.146], [5.385, 5.371, 9.553], [4.48, 9.725, 9.389], [3.453, 10.211, 10.546], [5.907, 2.412, 11.833], [0.028, 6.51, 5.473], [9.055, 10.403, 12.228], [10.154, 7.907, 7.627], [9.949, 6.252, 11.608], [5.563, 3.87, 5.2], [4.366, 4.037, 7.498], [2.463, 2.603, 15.24], [4.326, 9.26, 6.253], [7.028, 4.199, 5.902], [9.339, 4.803, 9.049], [9.893, 7.839, 11.983], [3.38, 8.829, 8.618], [7.637, 2.713, 6.11], [5.611, 8.794, 10.09], [7.3, 1.986, 12.657], [1.472, 2.885, 6.17], [2.707, 7.815, 11.631], [7.478, 8.364, 11.856], [5.87, 8.266, 11.605], [0.607, 7.782, 6.303], [2.516, 6.323, 12.262], [0.201, 0.11, 6.424], [8.896, 9.004, 11.424], [5.746, 4.045, 11.865], [9.976, 2.309, 12.913], [2.483, 1.072, 14.537], [5.127, 8.998, 12.766], [1.792, 2.91, 7.762], [9.182, 0.542, 6.113], [5.055, 5.306, 11.137], [7.733, 2.265, 9.521], [9.522, 5.233, 7.523], [6.297, 2.087, 10.254], [1.91, 2.186, 10.5], [10.381, 8.952, 8.859], [7.81, 1.194, 6.61], [5.103, 0.162, 6.646], [3.623, 8.076, 7.192], [0.136, 3.907, 9.507], [8.902, 1.808, 10.548], [5.194, 0.178, 8.254], [0.514, 9.245, 5.589], [6.644, 5.122, 7.197], [0.252, 3.848, 5.697], [9.777, 5.136, 5.936], [2.193, 9.255, 11.079], [2.844, 6.214, 13.803], [8.309, 4.967, 5.214], [0.262, 4.48, 20.108], [5.405, 8.401, 21.976], [5.406, 5.682, 21.791], [1.909, 6.936, 23.373], [1.908, 5.683, 21.791], [10.442, 6.902, 19.258], [8.846, 5.353, 19.63], [5.403, 1.681, 23.364], [5.467, 0.609, 15.151], [3.654, 0.388, 23.729], [2.164, 10.161, 17.732], [7.154, 9.519, 22.262], [0.156, 4.274, 22.279], [1.903, 3.156, 21.982], [0.774, 3.299, 18.299], [7.152, 2.828, 23.799], [8.902, 1.681, 23.367], [8.905, 3.159, 21.986], [5.338, 8.416, 18.171], [5.607, 9.242, 16.318], [7.157, 4.354, 20.158], [7.154, 8.083, 23.795], [1.899, 0.433, 21.778], [8.909, 5.687, 21.797], [8.902, 0.434, 21.778], [1.907, 8.403, 21.975], [0.196, 9.518, 20.117], [0.153, 2.828, 23.8], [5.404, 0.43, 21.777], [9.082, 8.393, 17.385], [3.655, 4.271, 22.271], [1.892, 5.958, 19.731], [6.231, 3.187, 17.594], [5.447, 7.146, 19.664], [3.657, 8.085, 23.794], [1.898, 0.046, 19.573], [6.03, 2.457, 15.719], [8.77, 10.105, 16.252], [7.65, 7.062, 19.695], [3.786, 8.991, 15.364], [5.406, 6.935, 23.374], [5.305, 5.5, 18.514], [3.71, 9.78, 20.182], [8.949, 0.171, 18.267], [7.152, 0.386, 23.734], [3.658, 5.64, 23.746], [1.493, 7.495, 16.246], [6.706, 1.819, 19.821], [6.202, 0.27, 17.61], [3.656, 9.519, 22.258], [4.24, 1.806, 19.192], [1.34, 1.894, 19.401], [7.156, 5.64, 23.752], [3.532, 4.366, 20.178], [8.906, 8.406, 21.984], [3.441, 7.117, 19.726], [5.427, 0.208, 19.52], [5.406, 3.155, 21.98], [0.163, 5.64, 23.754], [1.902, 1.681, 23.366], [9.293, 3.216, 18.395], [5.261, 3.463, 19.536], [8.922, 8.767, 19.379], [8.578, 5.582, 17.628], [0.157, 9.521, 22.26], [0.15, 0.386, 23.735], [8.908, 6.938, 23.38], [7.883, 1.843, 18.243], [7.155, 4.273, 22.276], [1.714, 5.128, 17.876], [3.653, 2.829, 23.795], [0.16, 8.084, 23.793], [3.378, 6.33, 15.999], [10.404, 10.095, 15.288], [6.714, 4.287, 15.08], [10.336, 4.316, 13.918], [4.178, 0.023, 13.673], [9.01, 5.318, 12.528], [1.777, 9.566, 15.879], [7.363, 8.965, 15.326], [4.627, 1.689, 12.424], [7.455, 6.575, 14.197], [10.268, 6.69, 16.986], [9.591, 5.779, 15.108], [5.759, 6.879, 15.809], [1.513, 1.668, 12.59], [7.113, 9.522, 20.136], [1.709, 10.153, 12.329], [3.961, 3.128, 15.56], [7.924, 1.586, 16.126], [6.674, 5.296, 16.984], [1.374, 2.741, 16.414]]}, "structure_after_r2SCAN": {"cell_angstrom": [10.5, 10.5, 29.0], "elements": "Si O O Si O O O O O O O O O O Si O O O O Si O Si O Si O O O Si O O Si O Si Si O O O O O Si O O Si Si Si Si Si O O O O O O Si Si O O O Si Si Si Si O O O O O O Si Si O O O O O Hf O O Hf Hf O O O Hf Hf O Hf O Hf O O Hf O O O O O O O O O O Hf Hf O Hf O Hf Hf Hf O O Hf O O O O O O O O Hf O O O O O O Hf O O Hf O Hf Hf O Hf O Hf Hf Hf O O O La O O In In O In O O La In O O In O O O O In O", "tags": "01100000110010110111111101010010011001101110101111100110110000110000011012222112121222122211122222122121112111112111221112112121122211112221212211111111111111111111", "positions_angstrom": [[5.218, 5.362, 7.965], [1.026, 5.826, 11.824], [8.089, 3.853, 9.202], [4.324, 3.213, 6.076], [1.137, 1.319, 5.892], [6.629, 0.207, 6.094], [0.399, 10.289, 8.046], [4.559, 6.758, 7.406], [3.462, 5.365, 11.255], [1.821, 3.432, 13.614], [2.836, 3.386, 5.434], [2.194, 7.564, 6.622], [1.098, 8.702, 9.886], [7.838, 1.337, 8.211], [1.334, 2.937, 9.287], [9.476, 6.132, 10.003], [4.456, 1.588, 6.204], [9.083, 9.195, 9.803], [5.702, 6.667, 11.782], [8.756, 1.542, 12.153], [5.417, 5.38, 9.532], [4.467, 9.735, 9.395], [3.422, 10.211, 10.535], [5.908, 2.461, 11.758], [0.028, 6.51, 5.473], [8.967, 10.427, 12.235], [10.154, 7.907, 7.627], [9.994, 6.278, 11.569], [5.563, 3.87, 5.2], [4.366, 4.037, 7.498], [2.601, 2.76, 14.988], [4.326, 9.26, 6.253], [7.028, 4.199, 5.902], [9.36, 4.832, 9.059], [9.9, 7.862, 11.982], [3.38, 8.829, 8.618], [7.637, 2.713, 6.11], [5.621, 8.804, 10.041], [7.278, 2.06, 12.626], [1.472, 2.885, 6.17], [2.752, 7.853, 11.627], [7.503, 8.332, 11.775], [5.893, 8.279, 11.556], [0.607, 7.782, 6.303], [2.549, 6.342, 12.221], [0.201, 0.11, 6.424], [8.909, 9.032, 11.428], [5.752, 4.077, 11.817], [9.955, 2.325, 12.91], [2.578, 1.166, 14.382], [5.19, 9.074, 12.687], [1.792, 2.91, 7.762], [9.182, 0.542, 6.113], [5.061, 5.34, 11.115], [7.762, 2.283, 9.512], [9.522, 5.233, 7.523], [6.312, 2.125, 10.195], [1.9, 2.156, 10.472], [10.381, 8.952, 8.859], [7.81, 1.194, 6.61], [5.103, 0.162, 6.646], [3.623, 8.076, 7.192], [0.166, 3.948, 9.498], [8.911, 1.818, 10.547], [5.194, 0.178, 8.254], [0.514, 9.245, 5.589], [6.644, 5.122, 7.197], [0.252, 3.848, 5.697], [9.777, 5.136, 5.936], [2.157, 9.234, 11.034], [2.892, 6.203, 13.749], [8.309, 4.967, 5.214], [0.345, 4.664, 19.818], [5.489, 8.572, 21.695], [5.491, 5.853, 21.511], [1.993, 7.107, 23.093], [1.992, 5.854, 21.511], [10.504, 7.111, 19.061], [8.904, 5.535, 19.38], [5.487, 1.852, 23.084], [5.665, 0.745, 14.969], [3.738, 0.559, 23.449], [2.246, 10.438, 17.474], [7.238, 9.689, 21.981], [0.24, 4.444, 21.999], [1.987, 3.327, 21.702], [0.821, 3.523, 18.048], [7.236, 2.999, 23.518], [8.986, 1.852, 23.087], [8.989, 3.33, 21.706], [5.441, 8.553, 17.96], [5.79, 9.354, 16.127], [7.217, 4.542, 19.856], [7.238, 8.253, 23.515], [1.983, 0.603, 21.498], [8.993, 5.858, 21.517], [8.986, 0.605, 21.498], [1.991, 8.574, 21.695], [0.32, 9.718, 19.837], [0.237, 2.998, 23.52], [5.488, 0.601, 21.497], [9.265, 8.573, 17.127], [3.739, 4.442, 21.991], [1.947, 6.188, 19.499], [6.313, 3.3, 17.316], [5.538, 7.253, 19.442], [3.741, 8.255, 23.514], [2.01, 0.284, 19.323], [6.226, 2.625, 15.432], [8.927, 10.284, 16.018], [7.714, 7.238, 19.416], [3.927, 9.158, 15.234], [5.49, 7.105, 23.094], [5.334, 5.633, 18.216], [3.796, 9.937, 19.905], [9.097, 0.349, 18.025], [7.236, 0.557, 23.454], [3.743, 5.81, 23.466], [1.621, 7.744, 16.049], [6.776, 1.992, 19.572], [6.415, 0.367, 17.394], [3.74, 9.69, 21.977], [4.319, 1.927, 18.898], [1.4, 2.118, 19.115], [7.24, 5.81, 23.471], [3.606, 4.528, 19.892], [8.99, 8.576, 21.703], [3.523, 7.282, 19.429], [5.528, 0.341, 19.277], [5.49, 3.326, 21.7], [0.247, 5.811, 23.474], [1.986, 1.852, 23.086], [9.352, 3.402, 18.107], [5.31, 3.59, 19.262], [9.048, 8.96, 19.131], [8.678, 5.795, 17.368], [0.241, 9.692, 21.979], [0.235, 0.557, 23.454], [8.992, 7.109, 23.099], [7.977, 1.98, 18.018], [7.239, 4.444, 21.996], [1.746, 5.393, 17.604], [3.737, 2.999, 23.515], [0.244, 8.255, 23.513], [3.5, 6.573, 15.942], [10.528, 10.341, 14.991], [6.912, 4.484, 14.851], [10.423, 4.314, 13.875], [4.313, 0.13, 13.607], [9.083, 5.301, 12.451], [1.872, 9.771, 15.661], [7.545, 9.127, 15.087], [4.625, 1.708, 12.271], [7.682, 6.762, 14.124], [10.445, 6.841, 16.803], [9.846, 5.928, 14.922], [5.928, 7.082, 15.637], [1.46, 1.619, 12.546], [7.228, 9.706, 19.87], [1.468, 10.136, 12.158], [4.119, 3.226, 15.247], [8.076, 1.76, 15.875], [6.78, 5.418, 16.786], [1.496, 3.017, 16.131]]}, "run_times": ["melt and quench of 2 cells with the learned potential PET-MAD, 64 runs (164 atoms): 2,007 to 5,425 s each on 4 vCPUs (AMD EPYC, Intel Xeon).", "r²SCAN relaxation, 127 runs (164 atoms): 134 to 1,088 s each on 16 vCPUs (AMD EPYC, Intel Xeon).", "HSE06 single point, 4 runs (164 atoms): 428 to 749 s each on 16 vCPUs (AMD EPYC)."]}